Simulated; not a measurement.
{"formula": "InAs3O9", "space_group": "Cc", "property": "Raman spectrum", "method": {"name": "harmonic modes at Γ, from force constants, Born charges and Raman tensors by perturbation theory in r²SCAN, with Placzek's formula for a powder's areas at 532 nm and 300 K, off resonance", "program": "The DFT code, with our own scripts for the modes, their symmetries and their areas", "known_error": "In our tests on 40 insulators, half of 110 measured Raman lines were met within 1.4%, and nine in ten within 7%; the line of largest area was the one that is measured strongest in 8 of 10 crystals (whose spectra we took from memory), and no efficiency was set against a measured one."}, "notes": ["Strongest means of largest area. Widths aren't calculated, and a narrow line may stand taller.", "Only a few kinds of bond are examined in naming a mode's motion, so it may also stretch others.", "Polar modes are given at their transverse frequencies, with only the Raman area that is scattered within about 15 cm⁻¹ of those. Their longitudinal and oblique waves scatter at other frequencies, and are left out of the lines, the total and the shares.", "Stability away from Γ wasn't calculated.", "The remaining notes are on the crystal's structure and ground state.", "The gap in r²SCAN is typically 20 to 30% too narrow, by our tests."], "caution": "Some of these results are doubtful; see the notes after them.", "values": {"lines_allowed_by_symmetry": 75, "strongest_line_cm-1": 963, "strongest_line_percent_of_area": 15, "strongest_line_efficiency_1e-9_per_cm_per_sr": 94, "total_efficiency_1e-9_per_cm_per_sr": 610, "lines": [{"frequency_cm-1": 64, "symmetry": "A″", "area_percent_of_strongest": 1, "kinetic_energy_and_motion": "O 55%, As 28%, In 17%"}, {"frequency_cm-1": 77, "symmetry": "A″", "area_percent_of_strongest": 1, "kinetic_energy_and_motion": "As 47%, O 38%"}, {"frequency_cm-1": 83, "symmetry": "A′", "area_percent_of_strongest": 3, "kinetic_energy_and_motion": "O 48%, As 41%"}, {"frequency_cm-1": 84, "symmetry": "A″", "area_percent_of_strongest": 2, "kinetic_energy_and_motion": "As 49%, O 35%, In 15%"}, {"frequency_cm-1": 90, "symmetry": "A′", "area_percent_of_strongest": 4, "kinetic_energy_and_motion": "As 51%, O 34%, In 16%"}, {"frequency_cm-1": 93, "symmetry": "A′", "area_percent_of_strongest": 3, "kinetic_energy_and_motion": "O 66%, In 25%"}, {"frequency_cm-1": 98, "symmetry": "A″", "area_percent_of_strongest": "<1", "kinetic_energy_and_motion": "O 54%, As 32%"}, {"frequency_cm-1": 117, "symmetry": "A″", "area_percent_of_strongest": "<1", "kinetic_energy_and_motion": "O 47%, As 27%, In 26%"}, {"frequency_cm-1": 122, "symmetry": "A′", "area_percent_of_strongest": 3, "kinetic_energy_and_motion": "O 49%, As 38%"}, {"frequency_cm-1": 124, "symmetry": "A′", "area_percent_of_strongest": "<1", "kinetic_energy_and_motion": "O 60%, As 24%, In 16%"}, {"frequency_cm-1": 126, "symmetry": "A″", "area_percent_of_strongest": "<1", "kinetic_energy_and_motion": "O 63%, As 19%, In 18%"}, {"frequency_cm-1": 137, "symmetry": "A′", "area_percent_of_strongest": 4, "kinetic_energy_and_motion": "O 66%, In 24%"}, {"frequency_cm-1": 150, "symmetry": "A′", "area_percent_of_strongest": 1, "kinetic_energy_and_motion": "O 54%, In 35%"}, {"frequency_cm-1": 152, "symmetry": "A″", "area_percent_of_strongest": 2, "kinetic_energy_and_motion": "O 52%, In 33%, As 16%"}, {"frequency_cm-1": 163, "symmetry": "A″", "area_percent_of_strongest": 6, "kinetic_energy_and_motion": "O 52%, As 26%, In 22%"}, {"frequency_cm-1": 172, "symmetry": "A″", "area_percent_of_strongest": 6, "kinetic_energy_and_motion": "O 54%, As 32%"}, {"frequency_cm-1": 173, "symmetry": "A′", "area_percent_of_strongest": 10, "kinetic_energy_and_motion": "O 66%, As 28%"}, {"frequency_cm-1": 179, "symmetry": "A″", "area_percent_of_strongest": "<1", "kinetic_energy_and_motion": "O 57%, In 22%, As 21%"}, {"frequency_cm-1": 190, "symmetry": "A′", "area_percent_of_strongest": 5, "kinetic_energy_and_motion": "O 51%, As 43%"}, {"frequency_cm-1": 195, "symmetry": "A″", "area_percent_of_strongest": 3, "kinetic_energy_and_motion": "O 79%, As 17%"}, {"frequency_cm-1": 196, "symmetry": "A′", "area_percent_of_strongest": 4, "kinetic_energy_and_motion": "As 37%, O 37%, In 26%"}, {"frequency_cm-1": 202, "symmetry": "A′", "area_percent_of_strongest": 8, "kinetic_energy_and_motion": "O 78%, As 17%"}, {"frequency_cm-1": 209, "symmetry": "A″", "area_percent_of_strongest": "<1", "kinetic_energy_and_motion": "O 61%, As 35%"}, {"frequency_cm-1": 219, "symmetry": "A′", "area_percent_of_strongest": 6, "kinetic_energy_and_motion": "O 57%, As 26%, In 17%"}, {"frequency_cm-1": 225, "symmetry": "A″", "area_percent_of_strongest": 6, "kinetic_energy_and_motion": "O 56%, As 23%, In 20%"}, {"frequency_cm-1": 234, "symmetry": "A′", "area_percent_of_strongest": 23, "kinetic_energy_and_motion": "O 69%, As 21%"}, {"frequency_cm-1": 238, "symmetry": "A″", "area_percent_of_strongest": 2, "kinetic_energy_and_motion": "O 64%, As 24%"}, {"frequency_cm-1": 255, "symmetry": "A″", "area_percent_of_strongest": 12, "kinetic_energy_and_motion": "O 68%, As 31%"}, {"frequency_cm-1": 258, "symmetry": "A′", "area_percent_of_strongest": 3, "kinetic_energy_and_motion": "O 75%, As 25%"}, {"frequency_cm-1": 261, "symmetry": "A′", "area_percent_of_strongest": 3, "kinetic_energy_and_motion": "O 62%, As 35%"}, {"frequency_cm-1": 266, "symmetry": "A″", "area_percent_of_strongest": 3, "kinetic_energy_and_motion": "O 72%, As 25%"}, {"frequency_cm-1": 280, "symmetry": "A″", "area_percent_of_strongest": 7, "kinetic_energy_and_motion": "O 75%, As 22%"}, {"frequency_cm-1": 288, "symmetry": "A′", "area_percent_of_strongest": 6, "kinetic_energy_and_motion": "O 77%, As 19%"}, {"frequency_cm-1": 294, "symmetry": "A″", "area_percent_of_strongest": 4, "kinetic_energy_and_motion": "O 68%, As 28%"}, {"frequency_cm-1": 297, "symmetry": "A′", "area_percent_of_strongest": 7, "kinetic_energy_and_motion": "O 79%, As 18%"}, {"frequency_cm-1": 316, "symmetry": "A′", "area_percent_of_strongest": 28, "kinetic_energy_and_motion": "O 73%, As 27%"}, {"frequency_cm-1": 321, "symmetry": "A′", "area_percent_of_strongest": 2, "kinetic_energy_and_motion": "O 80%, As 17%"}, {"frequency_cm-1": 322, "symmetry": "A″", "area_percent_of_strongest": 7, "kinetic_energy_and_motion": "O 83%, As 17%"}, {"frequency_cm-1": 332, "symmetry": "A″", "area_percent_of_strongest": 3, "kinetic_energy_and_motion": "O 76%, As 24%"}, {"frequency_cm-1": 351, "symmetry": "A′", "area_percent_of_strongest": 67, "kinetic_energy_and_motion": "O 89%"}, {"frequency_cm-1": 355, "symmetry": "A″", "area_percent_of_strongest": 13, "kinetic_energy_and_motion": "O 85%"}, {"frequency_cm-1": 359, "symmetry": "A″", "area_percent_of_strongest": 11, "kinetic_energy_and_motion": "O 74%, As 19%"}, {"frequency_cm-1": 366, "symmetry": "A′", "area_percent_of_strongest": 23, "kinetic_energy_and_motion": "O 81%, As 18%"}, {"frequency_cm-1": 381, "symmetry": "A″", "area_percent_of_strongest": 4, "kinetic_energy_and_motion": "O 80%"}, {"frequency_cm-1": 385, "symmetry": "A′", "area_percent_of_strongest": 5, "kinetic_energy_and_motion": "O 76%, As 18%"}, {"frequency_cm-1": 399, "symmetry": "A′", "area_percent_of_strongest": 13, "kinetic_energy_and_motion": "O 73%, As 20%"}, {"frequency_cm-1": 400, "symmetry": "A″", "area_percent_of_strongest": 5, "kinetic_energy_and_motion": "O 78%, As 19%"}, {"frequency_cm-1": 406, "symmetry": "A′", "area_percent_of_strongest": 3, "kinetic_energy_and_motion": "O 70%, As 24%"}, {"frequency_cm-1": 414, "symmetry": "A″", "area_percent_of_strongest": "<1", "kinetic_energy_and_motion": "O 77%, As 19%"}, {"frequency_cm-1": 438, "symmetry": "A′", "area_percent_of_strongest": 3, "kinetic_energy_and_motion": "O 81%, As 16%"}, {"frequency_cm-1": 446, "symmetry": "A″", "area_percent_of_strongest": "<1", "kinetic_energy_and_motion": "O 77%, As 16%"}, {"frequency_cm-1": 493, "symmetry": "A′", "area_percent_of_strongest": 66, "kinetic_energy_and_motion": "O 69%, As 31%"}, {"frequency_cm-1": 509, "symmetry": "A″", "area_percent_of_strongest": 2, "kinetic_energy_and_motion": "O 64%, As 35%"}, {"frequency_cm-1": 520, "symmetry": "A′", "area_percent_of_strongest": 7, "kinetic_energy_and_motion": "O 70%, As 30%"}, {"frequency_cm-1": 522, "symmetry": "A″", "area_percent_of_strongest": 2, "kinetic_energy_and_motion": "O 74%, As 25%"}, {"frequency_cm-1": 543, "symmetry": "A′", "area_percent_of_strongest": 3, "kinetic_energy_and_motion": "O 64%, As 36%"}, {"frequency_cm-1": 547, "symmetry": "A″", "area_percent_of_strongest": 1, "kinetic_energy_and_motion": "O 63%, As 36%"}, {"frequency_cm-1": 778, "symmetry": "A′", "area_percent_of_strongest": 2, "kinetic_energy_and_motion": "O 93%; stretches As–O"}, {"frequency_cm-1": 801, "symmetry": "A″", "area_percent_of_strongest": 2, "kinetic_energy_and_motion": "O 90%; stretches As–O"}, {"frequency_cm-1": 812, "symmetry": "A″", "area_percent_of_strongest": 2, "kinetic_energy_and_motion": "O 90%; stretches As–O"}, {"frequency_cm-1": 823, "symmetry": "A′", "area_percent_of_strongest": 10, "kinetic_energy_and_motion": "O 87%; stretches As–O"}, {"frequency_cm-1": 855, "symmetry": "A′", "area_percent_of_strongest": 1, "kinetic_energy_and_motion": "O 88%; stretches As–O"}, {"frequency_cm-1": 866, "symmetry": "A″", "area_percent_of_strongest": "<1", "kinetic_energy_and_motion": "O 86%; stretches As–O"}, {"frequency_cm-1": 905, "symmetry": "A″", "area_percent_of_strongest": 19, "kinetic_energy_and_motion": "O 85%; stretches As–O"}, {"frequency_cm-1": 909, "symmetry": "A′", "area_percent_of_strongest": 14, "kinetic_energy_and_motion": "O 82%, As 18%; stretches As–O"}, {"frequency_cm-1": 911, "symmetry": "A′", "area_percent_of_strongest": 10, "kinetic_energy_and_motion": "O 90%; stretches As–O"}, {"frequency_cm-1": 925, "symmetry": "A″", "area_percent_of_strongest": 7, "kinetic_energy_and_motion": "O 93%; stretches As–O"}, {"frequency_cm-1": 926, "symmetry": "A′", "area_percent_of_strongest": 2, "kinetic_energy_and_motion": "O 94%; stretches As–O"}, {"frequency_cm-1": 928, "symmetry": "A″", "area_percent_of_strongest": 4, "kinetic_energy_and_motion": "O 94%; stretches As–O"}, {"frequency_cm-1": 935, "symmetry": "A′", "area_percent_of_strongest": 7, "kinetic_energy_and_motion": "O 83%, As 17%; stretches As–O"}, {"frequency_cm-1": 936, "symmetry": "A″", "area_percent_of_strongest": 4, "kinetic_energy_and_motion": "O 86%; stretches As–O"}, {"frequency_cm-1": 947, "symmetry": "A″", "area_percent_of_strongest": 13, "kinetic_energy_and_motion": "O 83%, As 17%; stretches As–O"}, {"frequency_cm-1": 947, "symmetry": "A′", "area_percent_of_strongest": 29, "kinetic_energy_and_motion": "O 85%, As 15%; stretches As–O"}, {"frequency_cm-1": 963, "symmetry": "A′", "area_percent_of_strongest": 100, "kinetic_energy_and_motion": "O 88%; stretches As–O"}, {"frequency_cm-1": 1007, "symmetry": "A″", "area_percent_of_strongest": 2, "kinetic_energy_and_motion": "O 81%, As 19%; stretches As–O"}], "optical_modes_by_where_symmetry_allows_them": {"Raman and infrared": "37A′ + 38A″"}, "mean_electronic_permittivity": 3.02}, "structure": {"cell": {"a": 14.085, "b": 6.863, "c": 10.037, "beta": 128.02}, "sites": [["In", "4a", 0, 0.2338, 0], ["As", "4a", 0.1374, 0.4209, 0.8239], ["As", "4a", 0.2591, 0.0596, 0.7786], ["As", "4a", 0.3616, 0.393, 0.6772], ["O", "4a", 0.0302, 0.3335, 0.8267], ["O", "4a", 0.0985, 0.4853, 0.1458], ["O", "4a", 0.1301, -0.0002, 0.0969], ["O", "4a", 0.2202, 0.4024, 0.4793], ["O", "4a", 0.2457, 0.2408, 0.8896], ["O", "4a", 0.3417, 0.1062, 0.423], ["O", "4a", 0.3522, 0.161, 0.7378], ["O", "4a", 0.3628, 0.4449, 0.2987], ["O", "4a", 0.4773, 0.3903, 0.6751]], "relaxed_in": "r²SCAN", "starting_structure": "a calculated one from the Alexandria database"}, "ground_state": {"method": "r²SCAN", "program": "dft", "energy_above_hull_meV_per_atom": 22, "magnetic_order": "none"}, "notes_on_the_results": {"notes": ["The line at 351 cm⁻¹ is 67% as strong as the strongest, so the calculation's error could make them change places.", "In the vibration at 963 cm⁻¹, with the largest move of an atom taken as 0.1 Å, the first-order changes of length include −0.02 to +0.12 Å for As–O (1.63 to 1.76 Å long, and changing most at 1.63) and −0.08 to −0.01 Å for In–O (2.12 to 2.16 Å long, and changing most at 2.16).", "For the three strongest lines, the sites with at least 15% of the kinetic energy are: O6 (54%) in the A′ line at 963 cm⁻¹; O6 (24%) and O9 (20%) in the A′ line at 351 cm⁻¹; O5 (28%) and O4 (19%) in the A′ line at 493 cm⁻¹. An element's sites are numbered in the structure's order."]}, "run_times": {"this_property": ["r²SCAN DFPT Γ-point phonons, permittivity and Born charges with their ground state (26 atoms, 30 k-points, further k-points of its own for the field's response): 3.2 min on 16 vCPUs (Intel Xeon).", "r²SCAN DFPT Raman tensors and χ⁽²⁾ with their ground state (26 atoms, 18 k-points, 48-point k-mesh for the density and further k-points of its own for the field's response): 4.7 min on 16 vCPUs (Intel Xeon).", "Together these used 2.1 vCPU-hours."]}}